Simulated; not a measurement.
{"formula": "SrPtIn2", "space_group": "Cmcm", "property": "vacancy", "of": {"defect": "Sr vacancy", "charge": 0}, "method": {"name": "r²SCAN supercell, relaxed in a fixed cell", "program": "dft", "known_error": "In 25 pure metals the vacancy's energy was 0.3 eV from the measured one on average and up to 1.1 eV off; no alloy or metallic compound was checked, and of magnetic compounds only two oxides, whose O vacancies were 0.3 and 0.9 eV too high."}, "notes": ["It is in a supercell of 48 atoms that repeats every 11.0 Å.", "In the compound the chemical potential of Sr is at most its element's, and wherever it is lower, the vacancy costs less by as much.", "The values leave out spin–orbit coupling."], "structure": {"cell": {"a": 4.492, "b": 11.007, "c": 7.953}, "sites": [["Sr", "4c", 0, 0.0606, 0.25], ["Pt", "4c", 0, 0.7796, 0.25], ["In", "8f", 0, 0.3469, 0.0542]], "relaxed_in": "r²SCAN", "starting_structure": "a calculated one from the Materials Project"}, "values": {"formation_energy_with_its_atom_put_in_its_element_eV": 2.59, "the_same_with_no_atom_moved_eV": 2.79, "element_as": "fcc Sr (space group Fm-3m, ferromagnetic in r²SCAN, unlike the real metal; the moments lower that metal by about 8 meV per Sr atom)", "change_of_net_moment_muB": 0.0}, "ground_state": {"method": "r²SCAN", "program": "dft", "energy_above_hull_meV_per_atom": 0, "magnetic_order": "none"}, "notes_on_the_results": {"notes": ["Relaxing moves the nearest atoms: 3 Pt by 0.03 Å outwards on average; 10 In by 0.05 to 0.23 Å inwards.", "A learned potential (PET-OMat) gave DFT its first guess, and found no other low minimum by pushing the atoms around this vacancy."]}, "run_times": {"this_property": ["The learned potential PET-OMat, relaxations of a supercell with a vacancy (47 atoms, 1 defect position): 20 s on 16 vCPUs (Intel Xeon).", "r²SCAN relaxation in a fixed cell, 2 runs (16 k-points, 4 steps): 28 s (48 atoms) and 33 s (47 atoms) on 16 vCPUs (AMD EPYC).", "r²SCAN single point, 5 runs: from 27 s (47 atoms, 16 k-points) to 2.1 min (47 atoms, 144 k-points) on 16 vCPUs (AMD EPYC), summing to 4.7 min.", "r²SCAN single point (8 atoms, 96 k-points): 10 s on 4 vCPUs (AMD EPYC).", "Together these used 97 vCPU-minutes.", "Its runs, timed or not, include those on the perfect crystal, but not any shared ones behind its element's energy."]}}